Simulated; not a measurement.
{"formula": "La3O2F5", "space_group": "Pnma", "property": "relaxed structure and formation energy", "method": {"name": "r²SCAN", "program": "dft", "known_error": "On oxides and halides in our tests, it missed measured formation enthalpies by 0.07 eV per atom and volumes by 1% on average. Its competing phases and elements may have used any of our builds. Put on one zero, their energies agreed within 0.13 meV per atom in nine of ten, but about one magnetic run in fifty ended in another state."}, "notes": ["A learned potential took the relaxation's first steps, and DFT finished it. No distortion of lower symmetry was looked for, except any that an order of spins or orbitals brings, so the crystal may be unstable against one.", "The hull is built from a list of measured and predicted phases of these elements, in the same method. Most of those were relaxed by a learned potential and then loosely by DFT, which in a few left the potential's cell as it was.", "A label such as La1 counts that element's sites, in the structure's order.", "The formation energy is relative to double hcp La, O₂ molecules and F₂ molecules.", "The gap of a halide in r²SCAN is typically 25 to 35% too narrow, by our tests."], "structure": {"cell": {"a": 5.9, "b": 17.924, "c": 5.836}, "sites": [["La", "4c", 0.2454, 0.25, 0.0372], ["La", "8d", 0.2081, 0.5951, 0.9685], ["O", "8d", 0.0128, 0.1664, 0.2843], ["F", "4c", 0.3431, 0.25, 0.6196], ["F", "8d", 0.0619, 0.0086, 0.2384], ["F", "8d", 0.1495, 0.1279, 0.8373]], "relaxed_in": "r²SCAN", "before_relaxation": {"source": "a guess, made by putting other elements into another crystal's structure, and relaxing or resizing it with learned potentials", "space_group": "Pnma", "cell": {"a": 5.915, "b": 17.829, "c": 5.8}, "sites": [["La", "4c", 0.2457, 0.25, 0.0381], ["La", "8d", 0.2089, 0.595, 0.9709], ["O", "8d", 0.0123, 0.1664, 0.2875], ["F", "4c", 0.3443, 0.25, 0.6148], ["F", "8d", 0.0525, 0.0081, 0.2422], ["F", "8d", 0.1532, 0.128, 0.8419]]}}, "values": {"formation_energy_eV_per_atom": -4.28, "energy_above_hull_meV_per_atom": 18, "cohesive_energy_eV_per_atom": 6.47, "band_gap_eV": 5.62, "gap_is_direct": true, "least_direct_gap_eV": 5.62, "density_g_per_cm3": 5.85, "volume_Å3_per_atom": 15.43, "magnetic_order": "none", "dimensions_of_bonding": 3, "is_polar": false, "nearest_neighbours_Å": {"La–O": 2.35, "La–F": 2.38}, "neighbours": {"La1": "4 O (2 at 2.41 and 2 at 2.49 Å) and 4 F (1 at 2.50 and 3 at 2.54 Å)", "La2": "2 O at 2.35 Å and 6 F (5 at 2.38 to 2.59 and 1 at 2.93 Å) [1 more F at 3.28 Å]", "O": "4 La (2 at 2.35, 1 at 2.41 and 1 at 2.49 Å)", "F1": "4 La (1 at 2.50, 1 at 2.54 and 2 at 2.93 Å, the nearest two 124° apart)", "F2": "3 La (1 at 2.46, 1 at 2.53 and 1 at 2.59 Å)", "F3": "3 La (1 at 2.38, 1 at 2.47 and 1 at 2.54 Å)"}, "shortest_distances_of_other_pairs_Å": {"La–La": 3.76}, "lowest_mixture_of_other_formulas": [{"formula": "LaOF", "space_group": "P4/nmm", "share_of_atoms": 0.6, "formation_energy_eV_per_atom": -4.158, "structure_is_from": "the Materials Project"}, {"formula": "LaF3", "space_group": "P-3c1", "share_of_atoms": 0.4, "formation_energy_eV_per_atom": -4.508, "structure_is_from": "the Materials Project"}], "energy_above_that_mixture_meV_per_atom": 18}, "notes_on_the_results": {"notes": ["Through its 4 O and 4 F, La1 shares faces with 2 La, edges with 6 La, and corners with 4 La. Through its 2 O and 6 F, La2 shares a face with 1 La, edges with 5 La, and corners with 6 La.", "Learned potentials relaxed some other structures of this formula and put them higher, and DFT didn't calculate them. The nearest is in space group P1, and is estimated to lie about 80 meV per atom higher.", "The relaxed crystal is itself among the listed phases, one built by analogy with a form of Er₃O₂F₅.", "No moments survive from a start with parallel spins.", "The band gap is direct, at Γ."]}, "run_times": {"relaxation_and_ground_state": ["The learned potential PET-MAD, first guess at the structure, which DFT may not use (40 atoms): 14 s on 4 vCPUs (AMD EPYC).", "r²SCAN single point, 2 runs (40 atoms): 14 s (18 k-points, spin-polarised) and 24 s (80 k-points) on 16 vCPUs (AMD EPYC).", "r²SCAN relaxation (40 atoms, 18 k-points, 6 steps): 17 s on 16 vCPUs (AMD EPYC).", "r²SCAN single point with band energies (40 atoms, 18 k-points, bands at 48 k-points): 24 s on 16 vCPUs (AMD EPYC).", "r²SCAN single point with band energies (40 atoms, 18 k-points, bands at 4 k-points): 17 s on 4 vCPUs (AMD EPYC).", "Together these used 23 vCPU-minutes."]}}